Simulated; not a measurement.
{"formula": "Ni6Pd2Pt", "space_group": "P4_2/mnm", "property": "plasma frequency and Fermi velocity", "method": {"name": "r²SCAN", "program": "The DFT code and BoltzTraP2 26.3.1", "known_error": "In our tests on 28 metals, its plasma frequencies missed the measured ones by 13% in the median and were mostly too high, most of all in the magnets Fe and FeSn, at 1.7 and 2.6 times the measured."}, "notes": ["BoltzTraP2 interpolated the bands from 4225 irreducible k-points. The sums over the Fermi surface are at 300 K, without spin–orbit coupling. The plasma frequency is Drude's, unscreened. All electrons are taken to have one mean free path λ, which isn't calculated. Correlations that make electrons heavier are left out.", "These are the figures of the magnetic order that is given, and can change much with that order.", "The remaining notes are on the crystal's structure and ground state.", "r²SCAN can give a metal moments that are too large, or that the real one lacks, and can choose the wrong order."], "structure": {"cell": {"a": 7.679, "c": 3.734}, "sites": [["Ni", "4f", 0.3347, 0.3347, 0], ["Ni", "8i", 0.0089, 0.3422, 0], ["Pd", "4g", 0.3218, 0.6782, 0], ["Pt", "2a", 0, 0, 0]], "relaxed_in": "r²SCAN", "starting_structure": "a calculated one from the Alexandria database"}, "values": {"plasma_frequency_eV": 5.19, "rms_fermi_velocity_1e5_m_per_s": 3.72, "resistivity_times_mean_free_path_1e-16_ohm_m2": 9.7, "lowest_plasma_frequency_eV": 4.88, "highest_plasma_frequency_eV": 5.33, "resistivity_times_mean_free_path_along_best_axis_1e-16_ohm_m2": 9.56, "resistivity_times_mean_free_path_along_worst_axis_1e-16_ohm_m2": 9.78, "spin_polarisation_of_current_percent": 57}, "ground_state": {"method": "r²SCAN", "program": "dft", "energy_above_hull_meV_per_atom": 45, "magnetic_order": "ferromagnetic"}, "notes_on_the_results": {"notes": ["The plasma frequency is 5.33 eV in the ab plane and 4.88 along c, with a root mean square of 5.19.", "The resistivity times λ is 9.78 × 10⁻¹⁶ Ω m² in the ab plane and 9.56 along c, with a harmonic mean of 9.70.", "The mean plasma frequency is 4.59 eV for the majority spin and 2.41 eV for the minority spin, which add in squares. In these sums the two spins have 0.15 and 0.76 states per eV and atom, with root-mean-square velocities of 8.17 and 1.89 × 10⁵ m/s. With one relaxation time, the current's spin polarisation is 57%, in favour of the majority spin."]}, "run_times": {"this_property": ["r²SCAN single point with band energies, 43 runs (18 atoms, 400 k-points, spin-polarised): from 26 s (bands at 106 k-points) to 4.7 min (bands at 225 k-points) on 16 vCPUs, summing to 69 min.", "BoltzTraP2, band interpolation and Boltzmann transport, 5 runs (18 atoms): from 51 s (34 bands, 106 irreducible k-points) to 94 s (34 bands, 1,575 irreducible k-points) on 4 vCPUs (Intel Xeon), summing to 5.9 min.", "BoltzTraP2, band interpolation and Boltzmann transport (18 atoms, 34 bands, 4,225 irreducible k-points): 2.2 min on 32 vCPUs (Intel Xeon).", "Together these used 20 vCPU-hours."]}}